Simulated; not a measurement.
{"defect": "interstitial H", "place": "4.4 Å into the amorphous SiO₂ from interface 1, Si(110) under SiO₂", "stack": "SiO₂ on Si(110)", "series": ["interstitial H in a stack of SiO₂ on Si(110), by its depth at interface 1, Si(110) under SiO₂", "interstitial H beside site 209 in a stack of SiO₂ on Si(110), and in stacks of the same bonding, by the channel's share of Ge"], "model": "The clean cell has 231 atoms and is 10.9 × 11.5 Å in the plane. It repeats 19 Å of Si and 12 Å of amorphous SiO₂, with no vacuum. In the plane the Si has r²SCAN's lattice constant (a = 5.444 Å). The film is one small, fully bonded network of about 2.3 g/cm³, which stands in for the glass. The channel's atoms with one, two and three bonds to O number 10, 1 and 0 at interface 1, and 10, 0 and 0 at interface 2. The cell is one of 48 networks that were annealed by switching bonds under a model of springs, with six H atoms on chosen sorts of site. The learned potential PET-MAD relaxed the lowest, and r²SCAN chose among eight for a low energy, a clean gap, a small field in the channel and a usual density. The cell was aged until 47 anneals and pushes with PET-MAD proposed nothing that r²SCAN put 0.01 eV lower. r²SCAN then relaxed its atoms and its period. A real interface has many local structures, and this is only one.", "method": "Plane-wave PAW DFT in our DFT code, with waves that fade out about a cutoff of 510 eV and end at 561, the one k-point (¼, ¼, ¼) and 0.01 eV of Gaussian smearing. The meta-GGA r²SCAN and the screened hybrid HSE06 each relaxed all the atoms, at a fixed lattice. The learned potential PET-MAD, which knows no charge, relaxed 74 starts near this site and proposed 31 forms. Rough neutral single points, and then the relaxed states' orbitals, suggested which charges could be stable with the Fermi level between about -1.6 and 2.7 eV on HSE06's scale below. No charge past ±4 was tried, nor past ±2 in a cell that differs from the clean one only by an O atom or an added H. r²SCAN relaxed the likeliest forms, and some that were built by rule, with the charge +1, 0 or −1. In each charge that it held, it also relaxed any new form among the lowest two that another learned potential found from those forms and 32 or more distortions. That search had two rounds, whose starts and forms are counted together, repeats included. The second had more and other distortions, and handed up to twice as many forms to r²SCAN. HSE06 relaxed the lowest of them and further starts, with the charge +1, 0 or −1. Each charge's lowest state was then solved again, in every functional, with a free spin and a search for lower electronic states. A charge counts only if it stays at the defect. Its periodic images are removed by this study's own solution of Komsa and Pasquarello's model, with a Gaussian charge and a fitted dipole between layers of calculated permittivity, lined up at the far atoms. As a check, HSE06 relaxed each state again in a cell of twice the area, without that search. A layer's band edges are calculated apart, in the same functional on a k-mesh, and lined up by the potential at its inner atoms. They are the bulk material's, and lack a thin layer's confinement, though a monolayer's are those of the lone sheet. A crystal's have r²SCAN's shift from spin–orbit coupling, which nothing else has, and a glass's lie in the tails of its bands. No energy has vibrations or temperature.", "known_errors": "Against 10 measured levels of dangling bonds at Si and SiC under SiO₂, HSE06 was 0.58 eV off on average (28% of the gap). That failed our check, as it did no better between like cases than predicting no change. On Si its +1/0 levels were on average 0.31 eV too low (28%), and its 0/−1 levels 0.13 eV too high (12%). On SiC those of a C adatom over a second-layer C, which may not be the measured centre, were 2.01 eV too high (62%). Against 46 measured levels of main-group defects in bulk crystals, placed in the middle of such stacks' channels, HSE06 gave a value for 43, and was 0.13 eV off on average (7% of the gap). That missed our marks, but beat predicting no change between like cases. Against 24 measured levels of transition metals placed likewise, HSE06 was 0.18 eV off on average (13% of the gap). That passed our check. Against 9 measured levels in insulators, which are less surely assigned, HSE06 gave a value for 7, and was 0.54 eV off on average (8% of the insulator's calculated gap), mostly too low. That missed our marks, but beat predicting no change between like cases. Against 36 measured valence offsets at insulators, HSE06 was 0.73 eV off on average (36% of their size), mostly too low. That missed our marks, but beat predicting no change between like cases. HSE06's isotropic hyperfine couplings were a median of 22% from 9 measured ones. That missed our marks, but beat predicting no change between like cases. This stack's HSE06 barrier for holes from Si into amorphous SiO₂, as a mean over its interfaces, is 0.91 eV (20%) under the median of 4 laboratories' measurements. This stack's HSE06 barrier for electrons from the valence edge of Si into amorphous SiO₂, as a mean over its interfaces, is 0.33 eV (8%) under the median of 2 laboratories' measurements. A 4×4 k-mesh moved r²SCAN's formation energies of seven defects by up to 0.03 eV (about 1%) in a stack on Si that is 12 Å wide, and a Si vacancy's by 0.18 eV (about 5%) in one of 11 Å. The search for forms had one round unless the method says two, and it can miss a lower one, above all in a glass. After one round, a harder search put some charge over 0.1 eV lower in r²SCAN in 18 of 70 random defects, by 0.55 eV on average (19% of those formation energies) and up to 1.3. After two, a third round did so in 8 of 50 others, by 0.47 eV on average (23% of those formation energies) and up to 1.0. A state with fewer than two unpaired electrons had our DFT code's light search for lower electronic states, and its standard one lowered none of 180 such states. In 139 defects, VASP's r²SCAN levels on the same structures differed by 0.02 eV on average (0.8% of the first layer's HSE06 gap).", "notes": ["In HSE06's charge −1 the defect's rebonding has left Si113 short of a bond, about 5 Å away and 0.8 Å into the Si from interface 1, Si(110) under SiO₂. A carrier on such an atom counts as staying at the defect, but the place given and the model of the images don't follow it there. ", "The defect may have further levels in its own layer's wider gap, since a charge whose orbital lies in the bands of Si can't be kept on it here.", "In charge +1 it lies 6.1 Å into the amorphous SiO₂ from interface 1, Si(110) under SiO₂.", "At a level outside the gap of Si, one of the two charges would in time give its carrier to those bands. It stays at the defect here, since this thin cell's gap is wider or its own atoms hold it."], "conventions": "Edges, levels and orbitals count from each functional's own valence edge of Si, where that layer comes nearest to the defect. A formation energy has the Fermi level there, and exchanges atoms with H₂ molecules. Atoms keep their numbers in the clean stack. The near atoms' places count from the defect's centre, with z across the layers. Each is at its periodic image nearest that, so a bond may cross the cell's edge. An IAO charge is an atom's charge in our DFT code's intrinsic atomic orbitals. A distortion includes any shift of whole layers against each other, which so small a cell can exaggerate.", "band_edges_eV": {"HSE06": {"Si": {"valence": 0.0, "conduction": 1.13}, "amorphous SiO₂": {"valence": -3.54, "conduction": 3.93}}, "HISS": {"Si": {"valence": 0.0, "conduction": 1.41}, "amorphous SiO₂": {"valence": -4.02, "conduction": 4.52}}, "TASK": {"Si": {"valence": 0.0, "conduction": 1.0}, "amorphous SiO₂": {"valence": -3.31, "conduction": 5.19}}, "r²SCAN": {"Si": {"valence": 0.0, "conduction": 0.76}, "amorphous SiO₂": {"valence": -2.96, "conduction": 3.41}}, "G₀W₀ from HSE06, in the bulk crystal, on HSE06's scale, with no like correction to the defect's levels": {"known_error": "G₀W₀'s edges aren't shown to be better than the hybrids'. It has no vertex terms or vibrations, its gap of Si is 1.41 eV, or 26% over the 1.12 measured at room temperature, and a start from r²SCAN made seven crystals' gaps 6 to 15% narrower.", "Si": {"valence": -0.55, "conduction": 0.86}}}, "lowest held charges as the Fermi level rises through the gap of Si": {"HSE06": ["+1", "−1"], "HISS": ["+1", "−1"], "TASK": ["−1"], "r²SCAN": ["+1", "−1"]}, "charge_transition_levels": [{"charges": "+1/0", "eV": {"HSE06": 1.6, "HISS": 1.76, "TASK": 0.68, "r²SCAN": 1.15}, "against Si": {"over the conduction edge": ["HSE06", "HISS", "r²SCAN"], "in the gap": ["TASK"]}, "in_HSE06": {"both_charges_can_be_the_lowest": false, "mass_weighted_distortion_angstrom_root_u": 6.3, "note": "The two charges differ in their bonds, so the distortion and any relaxation energy include that rebonding, which may have a barrier.", "from the edges of Si, eV": {"over_valence": 1.6, "under_conduction": -0.47}, "from the edges of amorphous SiO₂, eV": {"over_valence": 5.14, "under_conduction": 2.34}, "eV in a cell of twice the area": 1.6}}, {"charges": "+1/−1", "eV": {"HSE06": 0.58, "HISS": 0.8, "TASK": -0.1, "r²SCAN": 0.21}, "against Si": {"in the gap": ["HSE06", "HISS", "r²SCAN"], "under the valence edge": ["TASK"]}, "in_HSE06": {"both_charges_can_be_the_lowest": true, "mass_weighted_distortion_angstrom_root_u": 8.8, "note": "The two charges differ in their bonds, so the distortion and any relaxation energy include that rebonding, which may have a barrier.", "from the edges of Si, eV": {"over_valence": 0.58, "under_conduction": 0.54}, "from the edges of amorphous SiO₂, eV": {"over_valence": 4.12, "under_conduction": 3.35}, "eV in a cell of twice the area": 0.63}}, {"charges": "0/−1", "eV": {"HSE06": -0.43, "HISS": -0.16, "TASK": -0.87, "r²SCAN": -0.73}, "against Si": {"under the valence edge": ["HSE06", "HISS", "TASK", "r²SCAN"]}, "in_HSE06": {"both_charges_can_be_the_lowest": false, "mass_weighted_distortion_angstrom_root_u": 6.1, "note": "The two charges differ in their bonds, so the distortion and any relaxation energy include that rebonding, which may have a barrier.", "from the edges of Si, eV": {"over_valence": -0.43, "under_conduction": 1.56}, "from the edges of amorphous SiO₂, eV": {"over_valence": 3.11, "under_conduction": 4.36}, "eV in a cell of twice the area": -0.33}}], "U = E(q+1) + E(q−1) − 2E(q), in eV, by q": {"0": {"HSE06": -2.03, "HISS": -1.91, "TASK": -1.55, "r²SCAN": -1.88}}, "charge_states": [{"charge": "+1", "formation_energy_eV": {"HSE06": 0.73, "HISS": 0.55, "r²SCAN": 1.11}, "in_HSE06": {"net_spin_moment_mu_B": 0, "atoms": [{"atom": "H232", "bonds_angstrom": {"O178": 1.054}, "iao_charge": 0.4}], "new_bonds_angstrom": {"O178–H232": 1.05}, "largest_move_of_a_host_atom_angstrom": {"within 5 Å": 1.03, "beyond": 0.15}, "included_correction_for_periodic_images_eV": 0.17, "near_atoms_angstrom": {"H129": [0.1, 1.81, 0.41], "H232": [0.95, 0.46, 1.72], "O128": [0.56, 1.78, 1.25], "O178": [1.25, -0.37, 2.31], "O189": [0.39, -0.95, -2.51], "O202": [-2.32, -1.39, -0.47], "H123": [-1.71, 0.39, -2.35], "O228": [0.37, 1.74, -2.5], "Si122": [-0.39, 0.39, -3.02], "O225": [-1.29, -0.4, 2.76], "O163": [-2.97, 1.34, 0.18], "Si130": [-3.37, -0.24, -0.02], "O165": [3.34, -0.5, 0.72], "Si134": [0.07, -0.47, 3.57], "Si140": [1.92, 2.74, 1.45], "O160": [3.01, 2.1, 0.47], "Si131": [2.94, -0.76, 2.24]}}, "change of HSE06's formation energy in a cell of twice the area, eV": 0.0, "higher_forms_without_the_electronic_search": {"HSE06": [{"eV_higher": 0.18, "net_spin_moment_mu_B": 0, "new_bonds_angstrom": {"H123–H232": 0.74}, "broken_bonds_angstrom": {"Si122–H123": 3.2}}], "r²SCAN": [{"eV_higher": 0.08, "net_spin_moment_mu_B": 0, "new_bonds_angstrom": {"O178–H232": 1.04}}, {"eV_higher": 0.15, "net_spin_moment_mu_B": 0, "new_bonds_angstrom": {"O209–H232": 1.0}}, {"eV_higher": 2.5, "net_spin_moment_mu_B": 0}]}}, {"charge": "0", "formation_energy_eV": {"HSE06": 2.32, "HISS": 2.31, "r²SCAN": 2.26}, "in_HSE06": {"net_spin_moment_mu_B": 1, "atoms": [{"atom": "H232", "bonds_angstrom": {}, "iao_charge": 0.02}], "largest_move_of_a_host_atom_angstrom": {"within 5 Å": 0.27, "beyond": 0.01}, "hirshfeld_spins": {"H232": 0.8}, "hyperfine_couplings_MHz": [{"atom": "H232", "isotope": "H-1", "isotropic": 1454.3, "principal_values": [1453.1, 1453.6, 1456.1]}, {"atom": "H129", "isotope": "H-1", "isotropic": -6.2, "principal_values": [-17.9, -16.2, 15.6]}, {"atom": "O189", "isotope": "O-17", "isotropic": -9.6, "principal_values": [-13.2, -7.9, -7.8]}, {"atom": "O178", "isotope": "O-17", "isotropic": -7.6, "principal_values": [-10.5, -6.2, -6.1]}], "localised_orbitals": [{"eV": -3.07, "spin": "up", "filling": 1.0, "share_on_the_near_atoms": 0.66, "largest_shares": {"H232": 0.53}}], "included_correction_for_periodic_images_eV": 0.0, "near_atoms_angstrom": {"H232": [0.0, 0.0, 0.0], "H129": [-0.2, 1.7, 1.1], "O189": [0.4, -0.94, -2.52], "O202": [-2.37, -1.36, -0.47], "O178": [1.35, -0.56, 2.39], "O128": [0.16, 2.54, 1.39], "H123": [-1.69, 0.43, -2.34], "O225": [-1.26, -0.37, 2.69], "Si122": [-0.37, 0.41, -3.0], "O228": [0.41, 1.76, -2.54], "O160": [2.57, 1.79, 0.5], "O163": [-3.12, 1.34, 0.18], "Si130": [-3.45, -0.25, 0.02], "Si134": [0.15, -0.47, 3.47], "O165": [3.45, -0.63, 0.74], "Si140": [1.75, 2.77, 1.5], "Si131": [2.95, -0.81, 2.28]}}, "change of HSE06's formation energy in a cell of twice the area, eV": 0.0, "higher_forms_without_the_electronic_search": {"r²SCAN": [{"eV_higher": 0.04, "net_spin_moment_mu_B": 1}]}}, {"charge": "−1", "formation_energy_eV": {"HSE06": 1.89, "HISS": 2.15, "r²SCAN": 1.53}, "in_HSE06": {"net_spin_moment_mu_B": 0, "atoms": [{"atom": "H232", "bonds_angstrom": {"Si122": 1.486}, "iao_charge": -0.21}, {"atom": "Si113", "bonds_angstrom": {"Si117": 2.337, "Si105": 2.349, "Si118": 2.359}, "bond_angles_degrees": [100.4, 104.0, 109.5], "iao_charge": -0.38, "iao_charge_in_the_clean_stack": -0.22}, {"atom": "Si122", "bonds_angstrom": {"H123": 1.47, "H232": 1.486, "O228": 1.616, "O189": 1.62}, "bond_angles_degrees": [104.2, 104.7, 109.3, 110.0, 111.8, 116.2], "iao_charge": 1.27, "iao_charge_in_the_clean_stack": 1.2}], "new_bonds_angstrom": {"Si122–H232": 1.49}, "broken_bonds_angstrom": {"Si113–Si122": 3.19}, "largest_move_of_a_host_atom_angstrom": {"within 5 Å": 1.03, "beyond": 0.12}, "included_correction_for_periodic_images_eV": -0.07, "near_atoms_angstrom": {"H232": [-0.26, 0.48, -0.48], "H129": [-0.15, 1.77, 0.8], "Si122": [-0.3, 0.41, -1.96], "O189": [0.45, -0.99, -2.31], "O202": [-2.37, -1.36, -0.47], "O178": [1.35, -0.58, 2.37], "O128": [0.17, 2.39, 1.46], "H123": [-1.7, 0.41, -2.41], "O225": [-1.26, -0.39, 2.67], "O228": [0.44, 1.76, -2.46], "O160": [2.58, 1.78, 0.5], "O163": [-3.12, 1.34, 0.18], "Si130": [-3.45, -0.25, 0.01], "Si134": [0.15, -0.47, 3.44], "Si140": [1.75, 2.74, 1.51], "O165": [3.47, -0.64, 0.74], "Si131": [2.96, -0.82, 2.26], "Si113": [-0.69, 0.45, -5.13], "Si117": [-1.99, -1.47, -5.46], "Si118": [-2.06, 2.36, -5.31], "Si105": [0.56, 0.46, -7.12]}}, "change of HSE06's formation energy in a cell of twice the area, eV": 0.1, "higher_forms_without_the_electronic_search": {"r²SCAN": [{"eV_higher": 0.95, "net_spin_moment_mu_B": 0, "new_bonds_angstrom": {"H123–H232": 0.74}, "broken_bonds_angstrom": {"Si122–H123": 3.33}}, {"eV_higher": 1.08, "net_spin_moment_mu_B": 0, "new_bonds_angstrom": {"Si134–H232": 1.53}}, {"eV_higher": 1.2, "net_spin_moment_mu_B": 0, "new_bonds_angstrom": {"Si138–H232": 1.48}}, {"eV_higher": 1.52, "net_spin_moment_mu_B": 0, "new_bonds_angstrom": {"Si150–H232": 1.52}}, {"eV_higher": 1.62, "net_spin_moment_mu_B": 0, "new_bonds_angstrom": {"Si141–H232": 1.49}}, {"eV_higher": 1.71, "net_spin_moment_mu_B": 0, "new_bonds_angstrom": {"Si159–H232": 1.5}}, {"eV_higher": 1.78, "net_spin_moment_mu_B": 0, "new_bonds_angstrom": {"Si131–H232": 1.5}}, {"eV_higher": 1.96, "net_spin_moment_mu_B": 0, "new_bonds_angstrom": {"Si156–H232": 1.51}}]}}], "agreement_of_the_functionals": {"formation_energies_of_one_sign": "3 of 3"}, "run_times": ["r²SCAN relaxation in our DFT code, 21 runs (231 to 232 atoms): 48 to 773 s each on 16 vCPUs (AMD EPYC, AMD EPYC 9755, Intel Xeon).", "search of the defect's forms with the learned potential PET-MAD, 2 runs (232 atoms): 330 to 524 s each on 16 vCPUs (AMD EPYC).", "r²SCAN single point with a search for lower states in our DFT code, 4 runs (231 to 232 atoms): 91 to 297 s each on 16 vCPUs (AMD EPYC, Intel Xeon).", "r²SCAN rough single points on the proposed forms in our DFT code, 8 runs (232 atoms): 52 to 430 s each on 16 vCPUs (AMD EPYC, Intel Xeon, Intel Xeon 6975P-C).", "relaxations with a learned potential, and not DFT, 6 runs (232 atoms): 8 to 20 s each on one shared H100.", "r²SCAN relaxation in our DFT code, 10 runs (232 atoms): 11 to 16 s each on one H100.", "HSE06 relaxation in our DFT code (231 atoms): 241 s on 16 vCPUs (AMD EPYC).", "HSE06 single point with a search for lower states in our DFT code, 4 runs (231 to 232 atoms): 29 to 36 s each on one H100.", "HSE06 relaxation in our DFT code, 8 runs (232 to 463 atoms): 15 to 45 s each on one H100.", "HISS single point with a search for lower states in our DFT code, 4 runs (231 to 232 atoms): 42 to 59 s each on one H100.", "TASK single point with a search for lower states in our DFT code, 3 runs (232 atoms): 11 to 13 s each on one H100.", "TASK single point with a search for lower states in our DFT code (231 atoms): 85 s on 16 vCPUs (AMD EPYC).", "HSE06 relaxation in our DFT code (462 atoms): 34 s on one H200."]}